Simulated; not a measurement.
{"formula": "BaHg(SeO4)2", "space_group": "R-3", "property": "refractive index and optical absorption", "method": {"name": "r²SCAN by independent particles, moved to HSE06's gap, without excitons, local fields, phonons or spin–orbit coupling", "program": "dft", "known_error": "In our tests on 54 crystals with direct gaps over 1.2 eV, it missed the refractive index measured below the gap by 3% on average, while Abbe numbers were about a quarter too high, and absorption near the edge was often only half the measured."}, "notes": ["If p, d or f levels of Hg form a band edge, spin–orbit coupling mixes them, which can brighten a weak or forbidden transition, though not one that parity forbids.", "The onsets share the error of HSE06's gap. In our tests on 150 semiconductors to which it gave 1 to 4 eV, HSE06 missed the measured gap by 0.3 eV on average, and was up to about 1 eV too narrow in ionic ones.", "Coordinates of k are in the reciprocal axes of the conventional cell.", "The remaining notes are on the crystal's structure and ground state.", "The gap in r²SCAN is typically 20 to 30% too narrow, by our tests."], "caution": "Some of these results are doubtful; see the notes after them.", "structure": {"cell": {"a": 5.204, "c": 22.961}, "sites": [["Ba", "3a", 0, 0, 0], ["Hg", "3b", 0, 0, 0.5], ["Se", "6c", 0, 0, 0.2492], ["O", "6c", 0, 0, 0.3211], ["O", "18f", 0.018, 0.3765, 0.4386]], "relaxed_in": "r²SCAN", "starting_structure": "a calculated one from the Alexandria database"}, "values": {"refractive_index_at_long_wavelengths": 1.84, "electronic_permittivity": 3.37, "refractive_index_at_589_nm": 1.87, "refractive_index_at_589_nm_by_polarisation": {"across c": 1.88, "along c": 1.85}, "birefringence_at_long_wavelengths": 0.023, "birefringence_at_589_nm": 0.024, "abbe_number": 38, "onset_of_direct_absorption_at_1_per_μm_eV": 4.94, "onset_above_band_gap_eV": 0.97, "onset_of_direct_absorption_at_10_per_μm_eV": 5.37, "direct_absorption_at_589_nm_per_μm": 0, "efficiency_of_an_ideal_solar_cell_0.5_μm_thick_by_direct_absorption_percent": 0.0}, "ground_state": {"method": "r²SCAN", "program": "dft", "energy_above_hull_meV_per_atom": 27, "magnetic_order": "none"}, "notes_on_the_results": {"notes": ["Every transition is moved up by 1.19 eV, which makes the least direct gap 4.38 eV, as in HSE06. The band gap in HSE06 is 3.97 eV, and without phonons nothing is absorbed between the two.", "The transition across r²SCAN's least direct gap, at a point near k = (0, 0, 0.25), is weak: its Kane energy 2|p|²/m is 0.02 eV, as a mean over polarisations (0.03 across c and 0.00 along c). That is summed over the 2 transitions within about 0.03 eV of the lowest. The first transition at that point whose mean Kane energy is 1 eV or more lies 0.90 eV higher.", "Direct absorption that is under 1 per μm, but can still matter in a thick piece, begins at the least direct gap of 4.38 eV.", "The polarisations' onsets lie close together: their spread, from where one reaches 1 per μm to where all do, is 0.07 eV.", "Up to 11 eV, the mean ε₂, smoothed by 0.1 eV, has peaks of 3.0 at 6.0 eV, 2.8 at 7.0 eV, 2.8 at 7.8 eV and 3.5 at 9.4 eV.", "Spin–orbit coupling, which is left out, narrows the least direct gap by 0.06 eV, and may move the onsets by as much."]}, "run_times": {"this_property": ["HSE06 single point with band energies (12 atoms, 49 k-points, bands at 5 k-points): 35 s on 16 vCPUs (Intel Xeon).", "r²SCAN single point with independent-particle optics (12 atoms, 81 k-points, 99 bands, k·p interpolation between the k-points): 41 s on 4 vCPUs (Intel Xeon).", "r²SCAN single point with independent-particle optics (12 atoms, 81 k-points, 1 k-point for the optics, 25 empty bands): 15 s on 4 vCPUs (Intel Xeon).", "Together these used 13 vCPU-minutes."]}}